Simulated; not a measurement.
{"formula": "ZrB12", "space_group": "Fm-3m", "property": "the elastic constants, and the bulk, shear and Young's moduli", "method": {"name": "small strains, starting from the crystal as relaxed in BEEF-vdW", "program": "VASP 6.6.1", "run_in": "BEEF-vdW", "as_run": ["VASP strained the relaxed crystal, in BEEF-vdW."], "in_general": "The cell is strained slightly along each independent direction, its atoms are relaxed, and the elastic constants are read from the stresses, in the ground state's own method and magnetic order. The moduli are Hill's means for a dense polycrystal at 0 K. They say how a perfect crystal gives at first, and nothing of when it yields or breaks. Our DFT code, VASP or ABINIT gives the forces and stresses, and our own scripts fit the constants to them. Outside our DFT code they also relax the atoms, and they correct VASP's stress for its cutoff."}, "notes": ["VASP strained the relaxed crystal, in BEEF-vdW."], "values": {"bulk_modulus_in_GPa": 233, "shear_modulus_in_GPa": 207, "Young's_modulus_in_GPa": 480}, "structure": {"cell": {"a": 7.402}, "sites": [["Zr", "4a", 0, 0, 0], ["B", "48i", 0.5, 0.1697, 0.1697]], "relaxed_in": "BEEF-vdW", "starting_structure": "a measured one from the Crystallography Open Database"}, "notes_on_the_results": {"notes": ["Elastic constants in GPa (atoms relaxed under strains of about 2%): C₁₁ = 436, C₁₂ = 132, C₄₄ = 255.", "A polycrystal, by Hill's mean: bulk modulus 233 GPa, shear modulus 207 GPa, Young's modulus 480 GPa, Poisson's ratio 0.16."]}, "run_times": {"this_calculation": ["The learned potential PET-OMat, finite-difference Hessian to precondition DFT's relaxation, 2 runs (13 atoms): 12 s each on 4 vCPUs (AMD EPYC).", "VASP, BEEF-vdW relaxation in a fixed cell for the elastic constants, 2 runs (13 atoms, 11×11×11 k-mesh, 3 steps): 5.9 to 7.6 min each on 16 vCPUs.", "Together these used 3.6 vCPU-hours."]}}